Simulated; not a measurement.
{"title": "The resistivity that Cu's own point defects add", "method": "Plane-wave PAW DFT, at 570 eV with a Fermi–Dirac smearing of 0.1 eV. In a small cell of 64 sites, r²SCAN relaxed each defect from one or more shaken starts with no symmetry, and the lowest end was searched for lower electronic and magnetic states in each functional but LAK, which is run without spin, and only where r²SCAN finds no moment. A moment that gains under 0.01 eV is dropped. That form, and up to two within 0.2 eV of it, were then relaxed with their symmetry held in a large cell of 216 sites at the crystal's own lattice, which chose between them. The resistivity is that of a lone defect in the infinite metal, to all orders in the large cell's self-consistent potential (on 4×4×4 k-points), and is averaged over its equivalent sites and orientations. One at.% is one defect for each 100 of the crystal's atoms. PBEsol, RPBE and LAK take the same structure, scaled to their own volume of the crystal. It's the cold, dilute limit, with no phonons, clusters or Kondo effect, and with no spin–orbit coupling unless that is named.", "our tests": "In our r²SCAN tests on about ten symmetric defects in six good metals, a denser mesh or a smearing of 0.04 eV changed the resistivity by at most 2%, and a cell of half the size by at most 4% (or 5% for one very weak scatterer). On 28 impurities' places, about twice as many fresh starts of the same kinds found nothing lower by more than about 0.01 eV, but other kinds of start often did. The functionals' spread is no bound on the error.", "lab check": "This method passed its lab check on elemental metals. The main method differed from the measured residual resistivities of 67 solutes and vacancies, in 12 elemental metals, by 30% on average, where our limit for passing is 35%. The 6 vacancies were off by a factor of 1.6 on average (5 too high), and the 12 solutes in cobalt by a factor of 1.6 on average (11 too low). The worst was a magnetic solute, too low by a factor of 4.9 in r²SCAN, but within a quarter in three other functionals. The main method differed from 6 less certain values, among them Ru's only two, by a factor of 2.3 on average. We found no measurement for Rh, Ir or a compound.", "host": {"formula": "Cu", "structure": "fcc", "space group": "Fm-3m (225)", "a, b and c in r²SCAN, Å": [3.576, 3.576, 3.576]}, "defects": [{"defect": "a vacancy on the Cu site", "the added resistivity in the dilute limit, in µΩ·cm per at.%, as a mean over directions": {"r²SCAN": 1.59, "PBEsol": 1.52, "RPBE": 1.56, "LAK": 1.74}, "the methods' range, as % of their mean": 14, "that resistivity from the small cell, in r²SCAN": {"relaxed": 1.59, "with the host's atoms left on their sites": 1.61}, "the relaxed defect, in r²SCAN": {"nearest atoms' distances from the empty site, Å (and those of their sites in the perfect crystal)": ["12 Cu at 2.50 (2.53)"], "largest move of a host atom, Å": 0.03, "swelling of the crystal at a fixed number of sites, Å³, from the stress": -4.0}, "search": {"starts": 1}}], "series": ["The resistivity of vacancies in conductors for wiring"], "structures, in r²SCAN": {"crystal": {"primitive vectors, Å": [[0.0, 1.7879, 1.7879], [1.7879, 0.0, 1.7879], [1.7879, 1.7879, 0.0]], "atoms, Å": ["Cu 0 0 0"], "supercell, in primitive vectors": [[6, 0, 0], [0, 6, 0], [0, 0, 6]]}, "a vacancy on the Cu site": {"place in the crystal, Å": [0.0, 0.0, 0.0], "nearest atoms, from there": ["Cu 1.767 1.767 0", "Cu -1.767 -1.767 0", "Cu 1.767 0 1.767", "Cu 0 -1.767 1.767", "Cu -1.767 0 -1.767", "Cu 0 1.767 -1.767", "Cu 0 1.767 1.767", "Cu -1.767 0 1.767", "Cu -1.767 1.767 0", "Cu 0 -1.767 -1.767", "Cu 1.767 0 -1.767", "Cu 1.767 -1.767 0", "Cu 0 0 3.564", "Cu 0 3.564 0", "Cu -3.564 0 0", "Cu 3.564 0 0", "Cu 0 -3.564 0", "Cu 0 0 -3.564"]}}, "run_times": ["r²SCAN relaxation of the perfect crystal (1 atoms): 4 s on 8 vCPUs (AMD EPYC).", "r²SCAN relaxations from several starts, without symmetry, in the DFT code (63 atoms): 415 s on 16 vCPUs (AMD EPYC).", "r²SCAN search for lower electronic states in the DFT code (63 atoms): 230 s on 16 vCPUs (AMD EPYC).", "PBEsol stresses of the perfect crystal, for its volume, in the DFT code (1 atoms): 5 s on 8 vCPUs (AMD EPYC).", "PBEsol search for lower electronic states in the DFT code (63 atoms): 120 s on 16 vCPUs (AMD EPYC).", "RPBE stresses of the perfect crystal, for its volume, in the DFT code (1 atoms): 6 s on 8 vCPUs (AMD EPYC).", "RPBE search for lower electronic states in the DFT code (63 atoms): 138 s on 16 vCPUs (AMD EPYC).", "r²SCAN relaxation (215 atoms): 64 s on 16 vCPUs (AMD EPYC).", "r²SCAN residual resistivity in the DFT code, 3 runs (63 to 215 atoms): 25 to 230 s each on 16 vCPUs (AMD EPYC).", "PBEsol residual resistivity in the DFT code (215 atoms): 189 s on 16 vCPUs (AMD EPYC).", "RPBE residual resistivity in the DFT code (215 atoms): 288 s on 16 vCPUs (AMD EPYC).", "LAK stresses of the perfect crystal, for its volume, in the DFT code (1 atoms): 6 s on 8 vCPUs (AMD EPYC).", "LAK residual resistivity in the DFT code (215 atoms): 267 s on 16 vCPUs (AMD EPYC).", "r²SCAN single point on the perfect supercell in the DFT code, 2 runs (64 to 216 atoms): 12 to 35 s each on 16 vCPUs (AMD EPYC).", "PBEsol single point on the perfect supercell in the DFT code (216 atoms): 30 s on 16 vCPUs (AMD EPYC).", "RPBE single point on the perfect supercell in the DFT code (216 atoms): 32 s on 16 vCPUs (AMD EPYC).", "r²SCAN stresses of the perfect crystal, for its volume, in the DFT code (1 atoms): 7 s on 8 vCPUs (AMD EPYC)."]}